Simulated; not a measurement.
{"formula": "Na4Tl3InO8", "space_group": "R-3m", "property": "relaxed structure and formation energy", "method": {"name": "r²SCAN", "program": "our DFT code", "known_error": "On oxides and halides in our tests, it missed measured formation enthalpies by 0.07 eV per atom and volumes by 1% on average. Its competing phases and elements may have used any of our builds. Put on one zero, their energies agreed within 0.13 meV per atom in nine of ten, but about one magnetic run in fifty ended in another state."}, "notes": ["A learned potential took the relaxation's first steps, and DFT finished it. No distortion of lower symmetry was looked for, except any that an order of spins or orbitals brings, so the crystal may be unstable against one.", "The values with spin–orbit coupling rest on a further run, with no atom moved. All the others leave it out. In our tests on six compounds, our DFT code and VASP differed by 0.01 eV per atom on average in the coupling's effect on the formation energy.", "The hull is built from a list of measured and predicted phases of these elements, in the same method. Most of those were relaxed by a learned potential and then loosely by DFT, which in a few left the potential's cell as it was.", "Without spin–orbit coupling, which lowers free atoms of Tl, Pb, Bi and Po, the cohesive energy is too high.", "A label such as Na1 counts that element's sites, in the structure's order.", "The formation energy is relative to bcc Na, hcp Tl, tetragonal In and O₂ molecules.", "Our list of phases has no other structure of this formula, so none was compared.", "The gap of an oxide of Zn, Cd, In or tetravalent Sn in r²SCAN is often half the real one."], "caution": "Some of these results are doubtful; see the notes after them.", "structure": {"cell": {"a": 6.671, "c": 16.4}, "sites": [["Na", "3a", 0, 0, 0], ["Na", "9e", 0.5, 0, 0], ["Tl", "9d", 0.5, 0, 0.5], ["In", "3b", 0, 0, 0.5], ["O", "6c", 0, 0, 0.2423], ["O", "18h", 0.1612, 0.8388, 0.5738]], "relaxed_in": "r²SCAN", "before_relaxation": {"source": "a calculated one from the Alexandria database", "space_group": "R-3m", "cell": {"a": 6.762, "c": 16.723}, "sites": [["Na", "3a", 0, 0, 0], ["Na", "9e", 0.5, 0, 0], ["Tl", "9d", 0.5, 0, 0.5], ["In", "3b", 0, 0, 0.5], ["O", "6c", 0, 0, 0.242], ["O", "18h", 0.1612, 0.8388, 0.5736]]}}, "values": {"formation_energy_eV_per_atom": -1.374, "energy_above_hull_meV_per_atom": 4, "cohesive_energy_eV_per_atom": 3.6, "band_gap_eV": 1.28, "density_g_per_cm3": 7.47, "volume_Å3_per_atom": 13.17, "magnetic_order": "none", "formation_energy_with_spin_orbit_eV_per_atom": -1.357, "band_gap_with_spin_orbit_eV": 1.24, "dimensions_of_bonding": 3, "is_polar": false, "nearest_neighbours_Å": {"In–O": 2.22, "Tl–O": 2.29, "Na–O": 2.43}, "neighbours": {"Na1": "6 O at 2.50 Å [NaO₆ octahedron, angles 87 to 93°]", "Na2": "6 O (4 at 2.43 and 2 at 2.44 Å) [NaO₆ octahedron, angles 83 to 97°]", "Tl": "6 O (2 at 2.29 and 4 at 2.30 Å) [TlO₆ octahedron, angles 83 to 97°]", "In": "6 O at 2.22 Å [InO₆ octahedron, angles 87 to 93°]", "O1": "3 Tl at 2.29 Å and 3 Na at 2.44 Å", "O2": "1 In at 2.22 Å, 2 Tl at 2.30 Å and 3 Na (2 at 2.43 and 1 at 2.50 Å)"}, "shortest_distances_of_other_pairs_Å": {"Na–Na": 3.34, "Tl–Tl": 3.34, "Tl–In": 3.34, "Na–Tl": 3.34, "Na–In": 3.34}, "lowest_mixture_of_other_formulas": [{"formula": "NaTlO2", "space_group": "R-3m", "share_of_atoms": 0.75, "formation_energy_eV_per_atom": -1.212, "structure_is_from": "the Materials Project"}, {"formula": "NaInO2", "space_group": "R-3m", "share_of_atoms": 0.25, "formation_energy_eV_per_atom": -1.88, "structure_is_from": "the Materials Project"}], "energy_above_that_mixture_meV_per_atom": 4}, "notes_on_the_results": {"notes": ["Through its 6 O, Na1 shares edges with 6 Na and 6 Tl, and corners with 6 In. Through its 6 O, Na2 shares edges with 6 Na, 4 Tl and 2 In, and corners with 6 Tl. Through its 6 O, Tl shares edges with 6 Na, 4 Tl and 2 In, and corners with 6 Na. Through its 6 O, In shares edges with 6 Na and 6 Tl, and corners with 6 Na.", "No moments survive from a start with parallel spins.", "Whether the band gap is direct is left open, since the calculated cell is nearly 4 copies of a smaller one, whose bands it folds together."]}, "run_times": {"relaxation_and_ground_state": ["The learned potential PET-MAD, first guess at the structure, which DFT may not use (16 atoms): 13 s on 4 vCPUs (AMD EPYC).", "Our DFT code, r²SCAN single point, 3 runs (16 atoms): from 6 s (3×3×3 k-mesh) to 15 s (50 k-points, spin-polarised) on 4 vCPUs, summing to 33 s.", "Our DFT code, r²SCAN relaxation (16 atoms, 50 k-points, 5 steps): 11 s on 4 vCPUs (AMD EPYC).", "Our DFT code, r²SCAN single point with band energies, 2 runs (16 atoms, 50 k-points): 7 s (bands at 6 k-points) and 11 s (bands at 32 k-points) on 4 vCPUs (AMD EPYC).", "Our DFT code, r²SCAN+SOC single point with band energies (16 atoms, 3×3×3 k-mesh, bands at 8 k-points): 6 s on 16 vCPUs (AMD EPYC).", "Together these used 6.6 vCPU-minutes."]}}